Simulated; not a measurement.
{"formula": "BaGa3Sn", "space_group": "I4mm", "property": "Mössbauer parameters", "of": {"nucleus": "119Sn"}, "method": {"name": "r²SCAN", "program": "dft", "known_error": "In our tests its isomer shifts missed 27 measured ones by 0.12 mm/s on average, and its splittings were typically a quarter off, and too large for tin(II)."}, "notes": ["The parameters are for atoms at rest. Velocities are for the γ ray of 23.87 keV. The splitting has the sign of eQVzz, for the excited level's tabulated quadrupole moment Q of −132 mb (Stone, IAEA, INDC(NDS)-0833, 2021).", "The isomer shift is against CaSnO₃ or SnO₂, from the density at the nucleus by a straight line that is fitted to the measured shifts of 27 sites. How well it ranks similar crystals hasn't been tested.", "Spin–orbit coupling is left out, which can move the gradients at and beside Sn. In our tests it moved some heavy elements' by next to nothing, and Bi's in Bi₂Se₃ by over half.", "The remaining notes are on the crystal's structure and ground state.", "r²SCAN puts grey tin, the reference for Sn, about 0.1 eV per atom too far below white tin, the metal (against the real difference in Mehl et al., arXiv:2010.07168). So a metal's formation energy can be about 0.1 eV too high for each Sn atom, as our fit to measured intermetallics also finds, with a wide scatter. That changes its energy above the hull only where elemental Sn is a competing phase."], "structure": {"cell": {"a": 4.837, "c": 10.661}, "sites": [["Ba", "2a", 0, 0, 0], ["Ga", "2a", 0, 0, 0.3638], ["Ga", "4b", 0, 0.5, 0.2594], ["Sn", "2a", 0, 0, 0.6224]], "relaxed_in": "r²SCAN", "starting_structure": "a calculated one from the Materials Project"}, "values": {"sites": {"Sn": {"isomer_shift_mm_per_s": 1.92, "quadrupole_splitting_mm_per_s": 0.04, "Vzz_1e21_V_per_m2": -0.47, "asymmetry": 0, "Vzz_axis": "along c (towards a neighbouring Ga)"}}}, "ground_state": {"method": "r²SCAN", "program": "dft", "energy_above_hull_meV_per_atom": 18, "magnetic_order": "none"}, "notes_on_the_results": {"notes": ["By Löwdin's projections, Sn's valence shell holds 1.23 s and 2.67 p electrons, of which the p orbital along the axis of Vzz holds 0.88 electrons, and the two across it 0.89 each on average. These counts move charge from anions to cations, so they compare only between sites with like neighbours, and to about 0.03 electron. In our tests an imbalance of under 0.2 electron followed the gradient poorly. In a few test crystals an s electron was worth about +3.6 mm/s of shift, and a p electron −0.4."]}, "run_times": {"this_property": ["r²SCAN single point with electric field gradients, 2 runs (5 atoms): 32 s (1,600 k-points) and 41 s (3,200 k-points) on 4 vCPUs (AMD EPYC).", "r²SCAN single point (5 atoms, 800 k-points): 19 s on 4 vCPUs (AMD EPYC).", "Together these used 6.1 vCPU-minutes."]}}